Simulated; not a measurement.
{"formula": "ScZr2Co", "space_group": "Pnma", "property": "plasma frequency and Fermi velocity", "method": {"name": "r²SCAN", "program": "The DFT code and BoltzTraP2 26.3.1", "known_error": "In our tests on 28 metals, its plasma frequencies missed the measured ones by 13% in the median and were mostly too high, most of all in the magnets Fe and FeSn, at 1.7 and 2.6 times the measured."}, "notes": ["BoltzTraP2 interpolated the bands from 1980 irreducible k-points. The sums over the Fermi surface are at 300 K, without spin–orbit coupling. The plasma frequency is Drude's, unscreened. All electrons are taken to have one mean free path λ, which isn't calculated. Correlations that make electrons heavier are left out.", "The remaining notes are on the crystal's structure and ground state.", "r²SCAN puts the magnetic metals Cr, Fe and Co too low in energy beside many of their compounds, so one that has been made can seem unstable, most of all where that element is among its competing phases."], "values": {"plasma_frequency_eV": 1.62, "rms_fermi_velocity_1e5_m_per_s": 1.6, "resistivity_times_mean_free_path_1e-16_ohm_m2": 32.5, "lowest_plasma_frequency_eV": 1.58, "highest_plasma_frequency_eV": 1.69, "resistivity_times_mean_free_path_along_best_axis_1e-16_ohm_m2": 29.3, "resistivity_times_mean_free_path_along_worst_axis_1e-16_ohm_m2": 34.4}, "structure": {"cell": {"a": 6.201, "b": 9.084, "c": 5.738}, "sites": [["Sc", "4c", 0.0322, 0.25, 0.146], ["Zr", "8d", 0.1711, 0.0638, 0.6806], ["Co", "4c", 0.3872, 0.25, 0.9191]], "relaxed_in": "r²SCAN", "starting_structure": "a calculated one from the Alexandria database"}, "ground_state": {"method": "r²SCAN", "program": "dft", "energy_above_hull_meV_per_atom": 64, "magnetic_order": "none"}, "notes_on_the_results": {"notes": ["The plasma frequency is 1.69 eV along a, 1.59 along c and 1.58 along b, with a root mean square of 1.62. On their own k-mesh, these sums have 0.79 states per eV and atom at the Fermi level.", "The resistivity times λ is 29.3 × 10⁻¹⁶ Ω m² along a, 34.2 along c and 34.4 along b, with a harmonic mean of 32.5."]}, "run_times": {"this_property": ["r²SCAN single point with band energies, 11 runs (16 atoms, 150 k-points): from 12 s (bands at 54 k-points) to 2.1 min (bands at 660 k-points) on 16 vCPUs, summing to 8.2 min.", "BoltzTraP2, band interpolation and Boltzmann transport, 5 runs (16 atoms, 11 bands): from 3 s (54 irreducible k-points) to 30 s (1,980 irreducible k-points) on 4 vCPUs (AMD EPYC), summing to 45 s.", "Together these used 2.2 vCPU-hours."]}}